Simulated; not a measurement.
{"formula": "RaNb5O8", "space_group": "P4/m", "property": "relaxed structure and formation energy", "method": {"name": "r²SCAN", "program": "dft", "known_error": "On oxides and halides in our tests, it missed measured formation enthalpies by 0.07 eV per atom and volumes by 1% on average."}, "notes": ["A learned potential took the relaxation's first steps, and DFT finished it. No distortion of lower symmetry was looked for, except any that an order of spins or orbitals brings, so the crystal may be unstable against one.", "The values with spin–orbit coupling rest on a further run, with no atom moved. All the others leave it out.", "The hull is built from a list of measured and predicted phases of these elements, in the same method. Most of those were relaxed by a learned potential and then loosely by DFT, which in a few left the potential's cell as it was.", "In our tests the cohesive energies of 22 transition metals missed by 0.4 eV per atom on average, and a compound carries its elements' errors in proportion.", "The states at the Fermi level are averaged over about 0.1 eV.", "A label such as Nb1 counts that element's sites, in the structure's order.", "The formation energy is relative to bcc Ra, bcc Nb and O₂ molecules.", "Our list of phases has no other structure of this formula, so none was compared.", "Nearly all the compounds of Ra from which the hull is built are copies of like elements' compounds, so a missing competing phase is likelier than usual.", "Radium has no stable isotope, so this crystal is radioactive."], "values": {"formation_energy_eV_per_atom": -2.696, "energy_above_hull_meV_per_atom": 0, "cohesive_energy_eV_per_atom": 6.72, "band_gap_eV": 0.0, "states_at_fermi_level_per_eV_per_atom": 0.14, "unenhanced_sommerfeld_coefficient_mJ_per_K2_per_mol_of_atoms": 0.32, "density_g_per_cm3": 7.41, "volume_Å3_per_atom": 13.09, "magnetic_order": "none", "formation_energy_with_spin_orbit_eV_per_atom": -2.695, "band_gap_with_spin_orbit_eV": 0.0, "states_at_fermi_level_with_spin_orbit_per_eV_per_atom": 0.14, "dimensions_of_bonding": 3, "is_polar": false, "nearest_neighbours_Å": {"Nb–O": 2.07, "Ra–O": 2.93}, "neighbours": {"Ra": "12 O (4 at 2.93 and 8 at 2.97 Å) [RaO₁₂ cuboctahedron]", "Nb1": "4 O at 2.09 Å and 8 Nb at 2.89 Å", "Nb2": "5 O at 2.07 to 2.18 Å and 4 Nb (2 at 2.86 and 2 at 2.89 Å) [NbO₅ square pyramid]", "O1": "3 Nb (2 at 2.07 and 1 at 2.09 Å) and 1 Ra at 2.93 Å", "O2": "3 Nb (1 at 2.09, 1 at 2.11 and 1 at 2.18 Å) and 2 Ra at 2.97 Å"}, "shortest_distances_of_other_pairs_Å": {"Ra–Nb": 3.67}, "lowest_mixture_of_other_formulas": [{"formula": "Ra3Nb16O23", "space_group": "Cmmm", "share_of_atoms": 0.346, "formation_energy_eV_per_atom": -2.603, "structure_is_by_analogy": true}, {"formula": "Ra4Nb14O23", "space_group": "Cmmm", "share_of_atoms": 0.338, "formation_energy_eV_per_atom": -2.709, "structure_is_by_analogy": true}, {"formula": "RaNb8O14", "space_group": "Cmc2_1", "share_of_atoms": 0.316, "formation_energy_eV_per_atom": -2.767, "structure_is_by_analogy": true}], "energy_above_that_mixture_meV_per_atom": -5}, "structure": {"cell": {"a": 6.664, "c": 4.127}, "sites": [["Ra", "1a", 0, 0, 0], ["Nb", "1c", 0.5, 0.5, 0], ["Nb", "4k", 0.2132, 0.402, 0.5], ["O", "4j", 0.2063, 0.3883, 0], ["O", "4k", 0.0999, 0.6944, 0.5]], "relaxed_in": "r²SCAN", "before_relaxation": {"source": "a guess, made by putting other elements into another crystal's structure, with its cell estimated from like compounds, by learned potentials and a fit to DFT's volumes", "space_group": "P4/m", "cell": {"a": 6.68, "c": 4.142}, "sites": [["Ra", "1a", 0, 0, 0], ["Nb", "1c", 0.5, 0.5, 0], ["Nb", "4k", 0.2141, 0.4046, 0.5], ["O", "4j", 0.2041, 0.395, 0], ["O", "4k", 0.1024, 0.6968, 0.5]]}}, "notes_on_the_results": {"notes": ["Through its 12 O, Ra shares faces with 2 Ra and 8 Nb, and corners with 12 Nb. Through its 4 O, Nb1 shares corners with 4 Ra and 8 Nb (Nb–O–Nb 88°). Through its 5 O, Nb2 shares faces with 2 Ra, an edge with 1 Nb, and corners with 2 Ra and 8 Nb (Nb–O–Nb 86 to 180°).", "The relaxed crystal is itself among the listed phases, one built by analogy with a form of BaNb₅O₈.", "No lower state came from starting with parallel or opposed spins."]}, "run_times": {"relaxation_and_ground_state": ["The learned potential PET-MAD, first guess at the structure, which DFT may not use (14 atoms): 13 s on 4 vCPUs (AMD EPYC).", "r²SCAN single point, 9 runs (14 atoms): from 4 s (90 k-points, light settings) to 45 s (90 k-points, spin-polarised, light settings) on 4 vCPUs (AMD EPYC), summing to 2.4 min.", "r²SCAN single point, 5 runs: from 13 s (14 atoms, 504 k-points) to 46 s (28 atoms, 45 k-points, spin-polarised, light settings) on 16 vCPUs (Intel Xeon), summing to 2.1 min.", "r²SCAN relaxation (14 atoms, 192 k-points, 6 steps): 37 s on 16 vCPUs (Intel Xeon).", "r²SCAN single point with band energies (14 atoms, 250 k-points, bands at 176 k-points): 22 s on 16 vCPUs (Intel Xeon).", "r²SCAN single point with density of states (14 atoms, 108 k-points, 864-point k-mesh for the density of states): 10 s on 16 vCPUs (Intel Xeon).", "r²SCAN+SOC single point with density of states (14 atoms, 108 k-points, 864-point k-mesh for the density of states): 6.8 min on 16 vCPUs (Intel Xeon).", "Together these used 2.9 vCPU-hours."]}}